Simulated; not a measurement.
{"fragment": "Ti(C6H6)", "formula": "TiC6H6", "abbreviations": {"C6H6": "benzene, C6H6"}, "face": "Al₃Ti(110)", "about": "Part of a network of reactions for the thermal atomic layer deposition of Al3Ti on itself. The slab was cut from the crystal at rev-vdW-DF2's lattice (a = 3.833, c = 8.610 Å), and is 8.1 Å thick, with its lowest 57% of atoms held and Al outermost. In rev-vdW-DF2 it had the lowest surface energy of 23 endings of 9 low-index faces that aren't polar, each in its smallest cell, at chemical potentials midway between those of the film's equilibria with its two neighbouring solids. In rev-vdW-DF2's tests of this slab with Cl, CO and an adatom, a finer k-mesh than the energies' moved an energy of adsorption by up to 0.03 eV (1.9%), a wider cell (where the site was the same) by 0.007 eV (0.5%), and more held layers by 0.07 eV (4.5%), where the percentages are of those energies' mean size.", "method": "Plane-wave PAW DFT. rev-vdW-DF2 made the structures and vibrations, from starts that learned potentials proposed, and r²SCAN+rVV10, optB88-vdW and RPBE are single points on those structures. optB88-vdW is close kin to rev-vdW-DF2, so their agreement shows little, and RPBE has no dispersion, so it binds large fragments too weakly. A star marks what is adsorbed. Each fragment is alone in its cell on a clean face, where a film that grows is crowded and rough. Energies are electronic, with no zero-point energy unless they say so. The slab is Al66Ti18, with its lowest 48 atoms held, in a cell of 1.40 nm² by 25 Å, with a dipole correction. Its k-mesh is 2×2 shifted for structures and 3×3 shifted for energies, which are extrapolated from a Gaussian smearing of 0.2 eV. Each energy had a search for lower electronic states. rev-vdW-DF2's also tested for a magnet, and the other methods have spin only where it found one. Free molecules and solids were relaxed in rev-vdW-DF2 too, in cells and meshes of their own, and each method has one cutoff for them and the slab. Atoms count as bonded within 1.22 times the sum of their covalent radii plus 0.1 Å, and hollows of different stacking aren't told apart. Wavenumbers are with the slab held still, so by the reduced mass the stretch of a bond to one of its atoms is too low, by up to about half where that atom is much the lighter.", "search": "The learned potential PET-MAD relaxed 112 starts, which were made by docking it at random sites. It then tried 96 changes to the lowest. Another learned potential relaxed 144 more starts. DFT relaxed 3 of the proposed structures.", "known_errors": ["Against 9 binding energies of H, O and small molecules on Ru, Rh and Ir, derived from measurements, the mean absolute error was 0.33 eV (29% of the mean size) in rev-vdW-DF2, 0.49 (43%) in r²SCAN+rVV10, 0.33 (29%) in optB88-vdW and 0.29 (25%) in RPBE. In rev-vdW-DF2, all of them were too strong. RPBE's error is mostly that of NH₃ and two alkanes, which it binds too weakly or not at all. In rev-vdW-DF2, 7 differences between them of over 0.2 eV (0.61 on average) were 25% off, and 100% had the right sign. So rev-vdW-DF2 missed our pass mark (0.2 eV and 25%, with differences under 50% off and 85% right in sign). Trends between faces are barely tested. No measured case had a halogen, a precursor or a large ligand, or was on Mo or a compound.", "In all 26 whole reactions that were checked against tabulated enthalpies (of metal halides, carbonyls and RuO₄), all four methods put the way from the gaseous precursor to the film too far uphill, by a mean 1.6 to 1.9 eV a molecule (47% to 57% of the mean size). Their spread doesn't show this error, and how it's shared among the steps is unknown.", "A random 75 early fragments were searched again, about three times as hard and from another seed. In rev-vdW-DF2 that found a state over 0.1 eV lower (3% of a mean formation energy) in 6 of them, by at most 0.8 eV. The larger ones among them had had about 50 to 65 starts on PET-MAD, where later ones have 112."], "first_starts_that_became_something_else_on_PET-MAD": {"TiH(cyclo[CCHCHCHCHCH])*": 3, "Ti(cyclo[CH(CHCH)CHCHCH])*": 1, "Ti([CH]1[CH]2[CH]1[CH]1[CH][CH]21)*": 1}, "formation_energy_eV": {"reaction": "Ti(solid) + 6 CH4(g) → Ti(C6H6)* + 9 H2(g)", "rev-vdW-DF2": 4.78, "r²SCAN+rVV10": 5.46, "optB88-vdW": 4.75, "RPBE": 6.22, "range": "1.47 eV, 28% of their mean size (0.71 eV without RPBE)", "signs": "agree"}, "in_rev-vdW-DF2": {"bonded": "Ti to 5 Al", "bonds_to_the_slab_Å": {"Ti1–Al(s)": [2.64, 2.77, 2.78, 2.78, 2.78]}, "own_bonds_Å": {"Ti1–C2": 2.31, "Ti1–C4": 2.31, "C2–C4": 1.44, "Ti1–C6": 2.38, "C4–C6": 1.41, "Ti1–C8": 2.31, "C6–C8": 1.41, "Ti1–C10": 2.32, "C8–C10": 1.44, "Ti1–C12": 2.38, "C2–C12": 1.41, "C10–C12": 1.41}, "bader_charge_e": 0.48, "bader_charges_e": {"Ti1": 1.02, "C2": -0.16, "C4": -0.16, "C6": -0.09, "C8": -0.16, "C10": -0.16, "C12": -0.09}, "work_function_eV": {"clean": 4.3, "with_it": 3.85}, "largest_move_of_a_slab_atom_Å": 0.27, "wavenumbers_cm-1": "47 52 61 115 126 163 333 336 348 358 396 585 588 612 739 790 802 813 893 914 944 966 997 1006 1105 1126 1127 1308 1345 1418 1428 1434 1472 3086 3090 3104 3108 3114 3117", "poses_and_their_eV_above_it_on_the_structures_mesh": [["Ti to 5 Al", 0.0], ["Ti to 4 Al and 1 Ti", 0.14]], "structure_Å": "Ti1 0.00 0.00 1.27; C2 0.73 1.22 3.10; H3 1.27 2.16 3.15; C4 -0.71 1.22 3.11; H5 -1.25 2.16 3.16; C6 -1.40 -0.01 3.19; H7 -2.49 -0.01 3.19; C8 -0.71 -1.23 3.10; H9 -1.25 -2.18 3.15; C10 0.73 -1.23 3.09; H11 1.27 -2.18 3.14; C12 1.42 -0.01 3.18; H13 2.51 -0.01 3.17; Al(s) 0.00 0.00 -1.37; Al(s) 1.33 -2.10 0.05; Al(s) -1.34 2.11 0.05; Al(s) -1.34 -2.10 0.05; Al(s) 1.33 2.11 0.05"}, "run_times": ["a search for a fragment's poses with the learned potential PET-MAD (97 atoms): 774 s on 16 vCPUs (Intel Xeon).", "relaxations with a learned potential, and not DFT (97 atoms): 18 s on one shared H100.", "rev-vdW-DF2 relaxation of a slab, 4 runs (84 to 97 atoms): 22 to 397 s each on 16 vCPUs (AMD EPYC).", "rev-vdW-DF2 single point on a slab, with a search for lower electronic states, 3 runs (84 to 97 atoms): 16 to 228 s each on 16 vCPUs (AMD EPYC).", "r²SCAN+rVV10 single point on a slab, with a search for lower electronic states, 2 runs (84 to 97 atoms): 87 to 195 s each on 16 vCPUs (AMD EPYC, Intel Xeon).", "optB88-vdW single point on a slab, with a search for lower electronic states, 2 runs (84 to 97 atoms): 23 to 46 s each on 16 vCPUs (AMD EPYC).", "RPBE single point on a slab, with a search for lower electronic states, 2 runs (84 to 97 atoms): 21 to 45 s each on 16 vCPUs (AMD EPYC).", "rev-vdW-DF2 force constants of an adsorbate by finite differences in the DFT code, 3 runs (97 atoms): 475 to 1,269 s each on 16 vCPUs (Intel Xeon)."]}